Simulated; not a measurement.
{"formula": "MgSc2S4", "space_group": "Fd-3m", "property": "point defect", "of": {"defect": "Sc on Mg's site"}, "method": {"name": "r²SCAN supercell at one k-point, searched from several starting structures in PBEsol, corrected for its size, and set against HSE06's band edges", "program": "VASP 6.6.1, with our DFT code for the band edges and the permittivity, and pydefect 0.10.1 for the correction", "known_error": "This sort of defect wasn't checked systematically, but donors' levels deeper than 0.1 eV were 0.4 eV from measured ones on average, and anion vacancies' 0.6 eV; formation energies were 0.5 eV off for Schottky and Frenkel pairs, nearly all in halides, and a like calculation of neutral oxygen vacancies was 0.8 eV off."}, "notes": ["Charges from +1 to −1 were calculated, in a supercell of 56 atoms whose images lie 10.7 Å apart. There, at one mean-value k-point, away from Γ, VASP relaxed seven defect structures with PBEsol, and then, with r²SCAN, the best at each charge that the defect held. A relaxation stops, often at its first step in the second functional, once it is predicted to gain under 4 meV more in the first or 8 meV in the second, and that gain is counted. One that runs out of steps may have up to 50 meV left. The size correction (after Kumagai and Oba) uses a static permittivity of 13.9.", "The remaining notes are on the crystal's structure and ground state.", "The gap in r²SCAN is typically 20 to 30% too narrow, by our tests."], "caution": "Some of these results are doubtful; see the notes after them.", "values": {"host_band_gap_eV": 2.63, "stable_charges": [1, 0], "transition_levels": [{"charges": "+1/0", "above_valence_band_eV": 2.59, "below_conduction_band_eV": 0.04, "kind": "shallow donor"}], "formation_energy_with_fermi_level_at_valence_band_top_eV": {"+1": -1.49, "0": 1.1}, "formation_energy_with_fermi_level_in_mid_gap_eV": -0.17, "growth_for_these_energies": {"favours_the_defect": "most", "chemical_potentials_from_elements_at_0_K_eV": {"Sc": -2.23, "Mg": -1.15}, "in_equilibrium_with": ["solid Sc₃S₄ (structure by analogy)"]}, "opposite_growth": {"chemical_potentials_from_elements_at_0_K_eV": {"Sc": -5.54, "Mg": -3.35}, "in_equilibrium_with": ["elemental S", "solid MgS from the Materials Project"], "adds_to_formation_energy_eV": 1.1}}, "structure": {"origin_choice": 2, "cell": {"a": 10.663}, "sites": [["Mg", "8a", 0.125, 0.125, 0.125], ["Sc", "16d", 0.5, 0.5, 0.5], ["S", "32e", 0.2577, 0.2577, 0.2577]], "relaxed_in": "r²SCAN", "starting_structure": "a measured one from the Crystallography Open Database"}, "ground_state": {"method": "r²SCAN", "program": "our DFT code", "energy_above_hull_meV_per_atom": 0, "magnetic_order": "none"}, "notes_on_the_results": {"notes": ["Aligned by the mean electrostatic potential, HSE06's valence-band top lies 0.35 eV below r²SCAN's, and its conduction-band bottom 0.27 eV above r²SCAN's, whose gap is 2.01 eV with the supercell's settings. Unless it is said below, a deep level stays put while those edges move, so its depth changes by that edge's shift.", "The level (+1/0) is shallow: no deeper state of its electron was found by a search that began in PBEsol, and a hydrogen-like model with a calculated band mass of 0.6 free-electron masses binds it by roughly 0.043 eV.", "At a charge of +1, it has 4 S at 2.46 Å, where Mg had 4 S at 2.45 Å.", "Where Sc has a partly filled d or f shell, its levels are less sure, since r²SCAN misplaces such a shell. At a charge of −1 the extra electrons spread widely from each of the search's usual starting structures that settled in PBEsol, whose conduction band lies too low. So three distorted starting structures were relaxed again at a k-point where that band lies 0.46 eV higher. None gave a settled structure with those electrons localised in the gap. A DX centre isn't ruled out.", "With the Fermi level less than 1.49 eV above the valence-band top its energy is below zero, so it would form until it had pushed the Fermi level back.", "Only the nearest neighbours are listed, so longer bonds may be left out. HSE06 often makes so wide a gap too narrow, by a few tenths of an eV or, in the widest, by over 2 eV, so levels may lie further from one edge or both than is given, and one just inside the true gap may be missed. The edges' error also passes into the formation energies of charged states, and of those with a shallow or localised carrier."]}, "run_times": {"this_property": ["Our DFT code, r²SCAN single point (14 atoms, 3×3×3 k-mesh): 5 s on 4 vCPUs (AMD EPYC).", "Our DFT code, HSE06 single point (14 atoms, 3×3×3 k-mesh): 14 s on 16 vCPUs (AMD EPYC).", "Our DFT code, r²SCAN single point with band energies (14 atoms, 4×4×4 k-mesh, bands at 4 k-points): 10 s on 4 vCPUs (AMD EPYC).", "Our DFT code, r²SCAN DFPT Γ-point phonons, permittivity and Born charges with their ground state (14 atoms, 4×4×4 k-mesh, further k-points of its own for the field's response): 40 s on 16 vCPUs (AMD EPYC).", "pydefect, finite-size charge corrections, 7 runs: 2 to 3 s each on 4 vCPUs (AMD EPYC), summing to 16 s.", "Its runs, timed or not, include those on the perfect crystal, and any on an element, but not those behind its hull of competing phases."]}}